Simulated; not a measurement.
{"formula": "CePuH2Br4", "space_group": "P-6m2", "property": "magnetic ground state among collinear orders", "method": {"name": "r²SCAN+rVV10", "program": "dft", "known_error": "On compounds of Ce, Yb and the actinides in our tests, it told rightly whether a magnet has a net moment or is an antiferromagnet in 29 of 41, and gave moments to 30 of 43 that have no magnetic order."}, "notes": ["The moments are spins alone, and a site's is that within a sphere whose radius is about 0.4 of its atom's shortest bond.", "r²SCAN leaves the 4f electron of trivalent Ce at the Fermi level, which can make an insulator a metal. A partly filled 4f shell has several states in r²SCAN, and a calculation can end in one that is up to 0.1 eV per atom above the lowest.", "A partly filled 5f shell has several states in r²SCAN, and a calculation can end in one that is up to 0.1 eV per atom above the lowest, with another gap and another ranking of the magnetic orders.", "The moments on plutonium are the spins alone, without the orbital moment, which opposes the spin and is usually as large or larger. The real moments on plutonium, and their order, may be quite different, or they may vanish. With five 5f electrons plutonium's real moment is about 1 μB at most, and with six it is zero, so a larger spin here doesn't mean a larger real moment.", "r²SCAN puts the filled 5f levels of plutonium too high and the empty ones too low, so the real gap may be much wider than r²SCAN's, as it was by 1.5 to 2 eV in our tests of three dioxides. Spin–orbit coupling, which is left out, splits the 5f bands of plutonium, and may change the band gap markedly.", "The moment on Ce is the spin alone, without the orbital moment, which opposes the spin and is usually larger."], "caution": "Some of these results are doubtful; see the notes after them.", "values": {"magnetic_order": "ferromagnetic", "kind_of_order_is_decided_in_this_method": false, "net_moment_μB_per_formula_unit": 6.0, "magnetisation_T": 0.36, "site_moments_μB": {"Ce": 0.92, "Pu": 4.34}, "list_of_orders_from_another_structure_or_filling": [{"order": "spins opposed in 2/3 of the Pu–Pu pairs at 3.96 Å, 2/3 at 6.86 Å and half of the Ce–Pu pairs at 7.00 Å", "energy_meV_per_magnetic_atom": -106}, {"order": "spins opposed in 2/3 of the Pu–Pu pairs at 3.96 Å, 2/3 at 6.86 Å and none of the Ce–Pu pairs at 7.00 Å", "energy_meV_per_magnetic_atom": -101}, {"order": "spins opposed in 2/3 of the Pu–Pu pairs at 3.96 Å, 1/3 at 6.86 Å and none of the Ce–Pu pairs at 7.00 Å", "energy_meV_per_magnetic_atom": -33}, {"order": "parallel spins", "energy_meV_per_magnetic_atom": 0}]}, "structure": {"cell": {"a": 3.985, "c": 13.956}, "sites": [["Ce", "1a", 0, 0, 0], ["Pu", "1b", 0, 0, 0.5], ["H", "1c", "1/3", "2/3", 0], ["H", "1f", "2/3", "1/3", 0.5], ["Br", "2h", "1/3", "2/3", 0.3624], ["Br", "2i", "2/3", "1/3", 0.1404]], "relaxed_in": "r²SCAN+rVV10", "starting_structure": "a calculated one from the Open Quantum Materials Database"}, "ground_state": {"method": "r²SCAN+rVV10", "program": "dft", "energy_above_hull_meV_per_atom": 2}, "notes_on_the_results": {"notes": ["By their coarse meshes of k-points, the list's energies can be several meV off.", "The magnetic order is undecided, since an order that lay near or below parallel spins in rougher runs has no final run on this structure. The values are for the lowest that has one.", "This is the lowest state found from seven collinear starts. The list's distances and energies, per Ce or Pu atom, are from rougher runs with fewer k-points, on the structure to which parallel spins first relaxed. With the two compared states relaxed and with the full k-points, the best other state lies 3.8 meV per Ce or Pu atom higher. The list leaves out further states, from −8.0 up.", "Parallel spins gain 234 meV per Ce or Pu atom by a distortion that changes the crystal's symmetry, to which an opposed order led. Much of that gain may come from another filling of the f orbitals, and not from the atoms' moves.", "A distortion to a lower symmetry strains the crystal by up to 0.3% and shifts atoms by up to 0.02 Å, which is averaged out in the structure that is given. Before that averaging, Pu has 3 H (1 at 2.28 and 2 at 2.31 Å).", "Another order, which lay 101 meV per Ce or Pu atom below parallel spins in the rougher runs, has no final run on this state's structure. So their lead may be smaller.", "The list is from before parallel spins gained 234 meV per Ce or Pu atom, so its differences hold much of that gain, and aren't couplings of the spins.", "A further run with spin–orbit coupling isn't counted, since we couldn't show that it has the same state of the electrons.", "The bands are those of the cell of 16 atoms that gives the energy. It is made of copies or near copies of a smaller one, of 8 atoms, but a fresh run in that ended 6.8 meV per atom higher, with a gap of 0.09 eV on its own k-mesh. Such a difference can come from another state of the electrons, from a slight distortion that is lost, or from the k-mesh.", "A further start on the same structure and k-points, with the DFT code's light search for a lower state, ended at the same energy. That search tries few states, and is no full test of this one's stability, so there may be a lower one, with other bands."]}}